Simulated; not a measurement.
{"formula": "ZrS2", "space_group": "Fd-3m", "property": "electric field gradients and quadrupole couplings", "method": {"name": "r²SCAN", "program": "dft", "known_error": "In our tests on 74 crystals, 83 quadrupole couplings of various elements lay typically 10% from the measured ones, and within 25% four times in five, though small ones can be far off."}, "notes": ["The gradients are for atoms at rest. Vzz is the tensor's principal value of largest size. A coupling is the size of eQVzz/h, for the isotope's tabulated quadrupole moment Q (Stone, IAEA, INDC(NDS)-0833, 2021)."], "values": {"sites": {"Zr": {"Vzz_1e21_V_per_m2": -0.55, "asymmetry": 0.0, "isotope": "91Zr", "quadrupole_coupling_size_MHz": 2.36, "highest_NQR_line_MHz": 0.709}, "S": {"Vzz_1e21_V_per_m2": -1.03, "asymmetry": 0.0, "Vzz_axis": "along ⟨111⟩", "isotope": "33S", "quadrupole_coupling_size_MHz": 1.73, "highest_NQR_line_MHz": 0.864}}}, "structure": {"origin_choice": 2, "cell": {"a": 10.471}, "sites": [["Zr", "16c", 0, 0, 0], ["S", "32e", 0.2455, 0.2455, 0.2455]], "relaxed_in": "r²SCAN", "starting_structure": "a calculated one from the Alexandria database"}, "ground_state": {"method": "r²SCAN", "program": "dft", "energy_above_hull_meV_per_atom": 8, "magnetic_order": "none"}, "notes_on_the_results": {"notes": ["Among the atoms of S, Vzz lies along 4 different directions.", "By Löwdin's projections, S's p orbital along the axis of Vzz holds 1.57 electrons, and the two across it 1.54 each on average. These counts move charge from anions to cations, so they compare only between sites with like neighbours, and to about 0.03 electron. In our tests an imbalance of under 0.2 electron followed the gradient poorly.", "The remaining notes are on the crystal's structure and ground state.", "The crystal lies 8 meV per atom above another structure of this formula, one from the Materials Project in space group P-3m1.", "At its size, the gap in r²SCAN is typically 20 to 40% too narrow, by our tests, and can be under half the real one."]}, "run_times": {"this_property": ["r²SCAN single point with electric field gradients (12 atoms, 5×5×5 k-mesh): 4 s on 4 vCPUs (AMD EPYC).", "r²SCAN single point (12 atoms, 5×5×5 k-mesh): 5 s on 4 vCPUs (AMD EPYC).", "Together these used 36 vCPU-seconds."]}}